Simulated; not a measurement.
{"formula": "LiAl2(OH)6Br", "space_group": "P6_3/mcm", "property": "band gap", "method": {"name": "HSE06, without phonons or spin–orbit coupling, but for the values that name the coupling", "program": "dft", "known_error": "In our tests on crystals other than halides to which it gave 4 to 6 eV, HSE06 missed 14 measured band gaps by 0.4 eV on average, nearly always too narrow, and 28 edges of absorption by as much, either way."}, "notes": ["Whether the gap is direct is left open, since the calculated cell is nearly 3 copies of a smaller one, whose bands it folds together.", "The change that spin–orbit coupling makes to the gap is from HSE06 made self-consistent with it."], "values": {"band_gap_eV": 5.93, "gap_type": null, "least_direct_gap_eV": null, "band_gap_with_spin_orbit_eV": 5.77}, "structure": {"cell": {"a": 5.078, "c": 14.88}, "sites": [["Li", "2b", 0, 0, 0], ["Al", "4d", "1/3", "2/3", 0], ["O", "12k", 0.3653, 0, 0.0653], ["H", "12k", 0.3199, 0, 0.1285], ["Br", "2a", 0, 0, 0.25]], "relaxed_in": "r²SCAN+rVV10", "starting_structure": "a calculated one from the Materials Project"}, "ground_state": {"method": "r²SCAN+rVV10", "program": "dft", "energy_above_hull_meV_per_atom": 0, "band_gap_eV": 5.09, "magnetic_order": "none"}, "run_times": {"this_property": ["HSE06 single point with band energies (32 atoms, 32 k-points, bands at 4 k-points): 47 s on 16 vCPUs (Intel Xeon).", "r²SCAN+SOC single point with band energies (32 atoms, 32 k-points, with a search for the band edges over many further k-points): 21 s on 16 vCPUs (Intel Xeon).", "HSE06+SOC single point (32 atoms, 32 k-points): 2.9 min on 16 vCPUs (Intel Xeon).", "r²SCAN single point, 2 runs (32 atoms): 13 s (50 k-points) and 16 s (192 k-points) on 4 vCPUs (Intel Xeon).", "r²SCAN single point with band energies, 2 runs (32 atoms, 50 k-points): 8 s (bands at 3 k-points) and 34 s (bands at 38 k-points) on 4 vCPUs (Intel Xeon).", "Together these used 69 vCPU-minutes."]}}